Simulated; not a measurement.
{"material": "amorphous SiO₂/largely crystalline HfO₂ with an oxide layer of 75% Ge and 25% Y", "family": "dipole layers between amorphous silica and largely crystalline hafnia", "design": {"dopant": "Ge", "codopant": "Y", "share": 25}, "added_cations_1e14_per_cm2": {"Ge": 5.44, "Y": 1.81}, "method": "Learned potentials made this structure. NEP89 quenched the two films, and PET-MAD relaxed them, and then, with every mass set to 25 u, melted the middle of the stack at 5000 K, held it at 3200 K for 4.5 ps, cooled it to 1400 K in 9 ps and then to 100 K, and relaxed it. r²SCAN at 500 eV (PAW, Γ point, dipole correction) then relaxed it for up to 12 steps, towards 0.12 eV/Å. Atoms tagged 0 stayed where the potentials put them, and those tagged 2 moved as one body. The undoped stacks' and crystalline oxides' values were calculated beforehand in the DFT code, with the same PAW files. A threshold shift is the vacuum step of a blank, which is the same stack with a layer of HfO₂, less this stack's.", "check_against_measurements": "This method missed its check: for six elements, differences between mean shifts were 0.32 V off, where 0.25 was allowed and predicting no change gives 0.44. That supports a large change's direction, and not its size. The other quantities are unchecked. No measured shift was compared for Ge. Measured with Y alone, in other stacks: −0.14 V for 0.1 nm of its oxide, and −0.22 V for 0.7 nm (Zheng et al., IEEE Transactions on Electron Devices, 2022).", "limits": "There is no silicon channel, gate metal or fixed charge, and the layer was put at the interface by hand. The potentials have no explicit long-range electrostatics. PET-MAD's energies favour large dipoles more than r²SCAN's do, so it probably exaggerates differences between layers. The slab's free faces can set its gap. The melt's height is fixed by an assumed volume for each oxide, which the added thickness mostly repeats.", "note": "This is one small glass. Its step scatters from glass to glass by 0.6 to 1.2 V, depending on the layer, so only the mean of many is a prediction. A state's shares are as the DFT code divides it among the atoms, and another division would give other shares.", "zero_of_the_shifts": "The blank only adds HfO₂ to HfO₂, which should shift nothing, yet its vacuum step lies 0.26 ± 0.05 V from that of the stack with no layer, for an unknown cause. So the zero of these shifts is unsure by about that much, and those from the blank were mostly more negative than the measured ones. This layer's mean shift is negative from the blank and positive from the stack with no layer, so the calculation doesn't show which way it moves a threshold.", "threshold_shift_of_all_cells_V": {"mean": -0.084, "standard_error": 0.071, "cells": 126, "mean_from_the_stack_with_no_layer": 0.177}, "r2SCAN": {"vacuum_step_hafnia_less_silica_eV": -0.513, "slab_gap_eV": 3.729, "highest_filled_state_shares": {"Si": 0.0, "O": 0.93, "Hf": 0.06, "Ge": 0.0, "Y": 0.0}, "lowest_empty_state_shares": {"Si": 0.01, "O": 0.54, "Hf": 0.1, "Ge": 0.34, "Y": 0.01}, "threshold_shift_V": 0.117, "largest_force_left_eV_per_angstrom": 0.062, "dopants": {"Ge": {"effective_coordination_number": 3.97, "oxygen_bond_angstrom": 1.762, "share_of_its_oxygens_on_Si": 0.27, "share_of_its_oxygens_on_Hf": 0.59}, "Y": {"effective_coordination_number": 6.32, "oxygen_bond_angstrom": 2.314, "share_of_its_oxygens_on_Si": 0.15, "share_of_its_oxygens_on_Hf": 0.85}}, "Si_O_Si_bridges": 42, "oxygens_on_one_Si": 12, "O_O_bonds": 0}, "structure_from_the_learned_potentials": {"cell_angstrom": [10.5, 10.5, 30.0], "elements": "Si O O Si Si Si Si O O Si Si O Si O O O O O O Si O O Si O O O O Si O Si O Si O O O O O O Si O O O Si O Si O Si Si O Si O Si Si O O Si O O O O O O O Si O Si O O O O O O O O O O Hf O O O O O O Hf Hf O Hf Hf Hf Hf O Hf O O Hf Hf Hf O O O O O O Hf Hf O O O O O O O Hf O O Hf O O O O O Hf O Hf O O O O O O O Hf O Hf O Hf Hf O O O Hf O Hf Hf O O Ge Y O O Ge O O O O O O Ge O O O O Ge Y Ge O Ge", "tags": "11100111110010101000110110011010100010101011100001110010100110110111010111121121121111111211121121112122112111212211122121112212122112112111221111111111111111111111111", "positions_angstrom": [[0.51, 1.1, 12.569], [4.539, 4.677, 10.422], [3.7, 9.005, 12.09], [3.596, 3.694, 6.521], [5.059, 10.08, 8.341], [9.312, 4.154, 14.511], [3.666, 5.939, 10.872], [1.951, 0.844, 11.822], [10.139, 2.332, 11.982], [3.755, 9.023, 13.711], [6.963, 6.134, 8.108], [6.933, 4.547, 8.399], [10.068, 9.371, 10.951], [4.485, 0.013, 5.131], [4.785, 1.181, 12.031], [4.47, 0.942, 7.645], [0.64, 7.774, 16.108], [0.477, 1.61, 7.788], [4.698, 9.013, 7.193], [1.615, 8.083, 6.98], [2.969, 3.035, 12.615], [10.262, 5.89, 9.229], [4.222, 6.594, 6.474], [0.323, 4.642, 11.407], [8.711, 4.342, 13.017], [10.227, 4.294, 7.13], [6.672, 10.283, 8.508], [4.549, 8.77, 10.755], [4.186, 0.024, 14.152], [5.058, 1.201, 6.128], [2.99, 6.374, 17.171], [3.952, 9.093, 5.73], [10.182, 10.334, 9.643], [4.401, 7.62, 5.193], [2.312, 8.982, 5.771], [0.42, 6.954, 6.908], [3.437, 5.909, 12.452], [8.428, 6.353, 7.406], [4.467, 3.321, 9.553], [5.656, 6.439, 7.216], [0.76, 8.312, 11.46], [4.059, 3.789, 8.069], [5.504, 0.616, 13.375], [3.41, 2.254, 10.136], [7.345, 3.303, 9.329], [4.502, 2.638, 5.677], [7.608, 0.792, 7.609], [0.862, 3.185, 7.605], [8.03, 2.126, 8.48], [7.285, 7.844, 10.842], [1.769, 8.91, 18.248], [0.929, 5.044, 9.942], [9.959, 5.845, 7.647], [2.048, 3.235, 6.505], [6.142, 8.987, 10.808], [10.395, 0.1, 8.042], [7.039, 6.878, 9.562], [1.39, 3.783, 9.032], [3.802, 5.15, 5.873], [4.118, 9.819, 9.616], [6.604, 9.906, 13.185], [8.996, 0.065, 7.18], [1.03, 6.324, 13.702], [3.291, 1.772, 11.674], [0.916, 9.347, 7.781], [9.457, 3.741, 11.708], [5.936, 2.669, 9.788], [4.352, 7.256, 10.282], [6.688, 1.162, 6.293], [2.208, 5.935, 10.182], [2.917, 7.122, 7.389], [7.1, 7.205, 12.354], [3.847, 0.083, 20.909], [0.725, 5.803, 18.347], [1.158, 0.669, 20.68], [6.684, 0.24, 24.869], [10.463, 1.77, 15.887], [7.559, 7.86, 15.151], [8.614, 6.016, 23.229], [9.254, 2.663, 20.117], [0.429, 3.914, 14.384], [9.878, 3.976, 22.488], [3.426, 5.476, 19.955], [7.907, 1.805, 18.766], [9.307, 8.835, 15.718], [9.436, 5.328, 20.185], [3.778, 2.171, 18.618], [5.058, 6.592, 20.353], [0.137, 2.338, 21.577], [5.212, 5.816, 23.739], [8.96, 7.659, 21.016], [5.516, 2.272, 21.942], [6.256, 10.242, 15.81], [3.525, 9.408, 23.697], [5.285, 9.723, 19.947], [10.308, 5.959, 21.909], [7.551, 7.594, 22.523], [4.002, 2.686, 20.538], [1.237, 7.725, 20.711], [8.73, 7.936, 17.542], [6.597, 4.818, 24.713], [4.089, 3.686, 17.496], [0.317, 7.517, 22.993], [5.444, 9.859, 23.679], [2.184, 7.041, 19.127], [6.674, 6.034, 19.054], [7.358, 2.683, 22.779], [6.522, 5.711, 21.698], [8.322, 4.087, 18.212], [6.48, 8.266, 20.771], [1.936, 2.479, 22.614], [4.196, 7.094, 22.032], [2.689, 0.551, 22.442], [6.01, 7.887, 23.849], [9.129, 5.389, 15.536], [8.086, 8.595, 19.297], [6.578, 2.813, 20.078], [6.33, 0.272, 22.062], [4.57, 4.103, 22.716], [7.243, 10.496, 19.398], [3.458, 6.548, 24.241], [2.825, 4.122, 21.539], [0.501, 3.473, 16.939], [0.749, 0.139, 18.772], [8.493, 9.274, 23.14], [9.837, 0.808, 22.584], [0.667, 10.281, 16.439], [8.849, 2.403, 24.818], [2.073, 1.496, 18.117], [1.785, 5.642, 22.206], [4.405, 1.294, 23.265], [10.394, 4.019, 18.773], [9.742, 1.317, 17.925], [8.126, 0.932, 23.7], [3.648, 9.127, 16.306], [10.22, 9.258, 21.821], [8.251, 4.059, 23.914], [9.708, 9.679, 19.776], [1.273, 3.566, 20.226], [4.742, 0.408, 18.251], [2.408, 7.675, 22.997], [1.403, 9.606, 22.745], [7.604, 4.616, 20.086], [2.185, 4.648, 13.342], [4.897, 7.942, 14.154], [5.63, 5.554, 16.055], [0.834, 7.955, 13.195], [7.476, 6.059, 16.861], [9.851, 8.488, 13.895], [6.93, 2.0, 17.075], [7.265, 1.268, 15.543], [6.075, 8.625, 18.088], [8.401, 3.731, 10.491], [6.329, 1.799, 14.147], [8.79, 0.315, 15.554], [2.197, 8.758, 14.184], [2.939, 4.704, 15.164], [4.046, 5.137, 16.496], [0.736, 1.229, 14.151], [4.031, 8.118, 19.542], [8.744, 8.489, 10.729], [8.766, 2.742, 15.178], [1.897, 8.968, 16.419], [0.97, 5.575, 16.086], [6.596, 8.207, 13.725], [10.016, 10.387, 12.198], [5.182, 9.666, 16.999]]}, "structure_after_r2SCAN": {"cell_angstrom": [10.5, 10.5, 30.0], "elements": "Si O O Si Si Si Si O O Si Si O Si O O O O O O Si O O Si O O O O Si O Si O Si O O O O O O Si O O O Si O Si O Si Si O Si O Si Si O O Si O O O O O O O Si O Si O O O O O O O O O O Hf O O O O O O Hf Hf O Hf Hf Hf Hf O Hf O O Hf Hf Hf O O O O O O Hf Hf O O O O O O O Hf O O Hf O O O O O Hf O Hf O O O O O O O Hf O Hf O Hf Hf O O O Hf O Hf Hf O O Ge Y O O Ge O O O O O O Ge O O O O Ge Y Ge O Ge", "tags": "11100111110010101000110110011010100010101011100001110010100110110111010111121121121111111211121121112122112111212211122121112212122112112111221111111111111111111111111", "positions_angstrom": [[0.37, 1.118, 12.678], [4.417, 4.673, 10.486], [3.619, 9.08, 12.062], [3.596, 3.694, 6.521], [5.059, 10.08, 8.341], [9.116, 4.183, 14.578], [3.544, 5.95, 10.911], [1.823, 0.91, 11.938], [10.024, 2.375, 12.118], [3.572, 8.994, 13.679], [6.963, 6.134, 8.108], [6.933, 4.547, 8.399], [9.98, 9.4, 10.966], [4.485, 0.013, 5.131], [4.621, 1.269, 12.16], [4.47, 0.942, 7.645], [0.417, 7.827, 16.234], [0.477, 1.61, 7.788], [4.698, 9.013, 7.193], [1.615, 8.083, 6.98], [2.779, 3.135, 12.655], [10.207, 5.858, 9.235], [4.222, 6.594, 6.474], [0.269, 4.63, 11.416], [8.623, 4.417, 13.044], [10.227, 4.294, 7.13], [6.672, 10.283, 8.508], [4.484, 8.785, 10.756], [3.985, -0.027, 14.214], [5.058, 1.201, 6.128], [2.673, 6.422, 17.365], [3.952, 9.093, 5.73], [10.161, 10.33, 9.642], [4.401, 7.62, 5.193], [2.312, 8.982, 5.771], [0.42, 6.954, 6.908], [3.191, 5.954, 12.473], [8.428, 6.353, 7.406], [4.401, 3.332, 9.584], [5.656, 6.439, 7.216], [0.615, 8.314, 11.521], [4.059, 3.789, 8.069], [5.297, 0.622, 13.482], [3.34, 2.272, 10.194], [7.31, 3.294, 9.33], [4.502, 2.638, 5.677], [7.608, 0.792, 7.609], [0.862, 3.185, 7.605], [8.03, 2.126, 8.48], [7.204, 7.865, 10.853], [1.429, 8.954, 18.488], [0.885, 5.03, 9.948], [9.959, 5.845, 7.647], [2.048, 3.235, 6.505], [6.076, 9.022, 10.822], [10.395, 0.1, 8.042], [6.995, 6.892, 9.564], [1.39, 3.783, 9.032], [3.802, 5.15, 5.873], [4.08, 9.805, 9.584], [6.422, 9.939, 13.286], [8.996, 0.065, 7.18], [0.73, 6.323, 13.774], [3.145, 1.856, 11.751], [0.916, 9.347, 7.781], [9.374, 3.774, 11.756], [5.886, 2.695, 9.795], [4.308, 7.245, 10.366], [6.688, 1.162, 6.293], [2.132, 5.978, 10.132], [2.917, 7.122, 7.389], [6.998, 7.249, 12.376], [3.464, 0.122, 21.083], [0.373, 5.828, 18.488], [0.753, 0.723, 20.87], [6.282, 0.28, 25.042], [10.197, 1.817, 15.99], [7.361, 7.877, 15.194], [8.212, 6.056, 23.402], [8.856, 2.723, 20.29], [0.242, 3.924, 14.529], [9.476, 4.016, 22.661], [3.054, 5.509, 20.142], [7.556, 1.815, 18.938], [9.063, 8.856, 15.815], [9.075, 5.365, 20.347], [3.483, 2.229, 18.783], [4.704, 6.623, 20.516], [-0.267, 2.387, 21.76], [4.81, 5.856, 23.912], [8.568, 7.696, 21.199], [5.108, 2.327, 22.119], [5.99, 10.222, 16.003], [3.123, 9.448, 23.87], [4.916, 9.758, 20.136], [9.906, 6.003, 22.082], [7.149, 7.634, 22.696], [3.608, 2.73, 20.711], [0.854, 7.72, 20.889], [8.412, 7.987, 17.668], [6.194, 4.858, 24.886], [3.749, 3.75, 17.647], [-0.086, 7.557, 23.166], [5.042, 9.899, 23.852], [1.82, 7.045, 19.324], [6.374, 6.113, 19.215], [6.956, 2.723, 22.952], [6.152, 5.722, 21.843], [7.991, 4.145, 18.353], [6.095, 8.297, 20.95], [1.534, 2.52, 22.787], [3.825, 7.105, 22.199], [2.286, 0.591, 22.614], [5.608, 7.927, 24.022], [8.89, 5.406, 15.621], [7.718, 8.595, 19.435], [6.189, 2.842, 20.204], [5.928, 0.312, 22.235], [4.168, 4.143, 22.889], [6.904, 10.514, 19.566], [3.056, 6.588, 24.414], [2.423, 4.162, 21.72], [0.207, 3.505, 17.088], [0.38, 0.208, 18.964], [8.091, 9.314, 23.313], [9.435, 0.848, 22.757], [0.395, 10.341, 16.64], [8.447, 2.444, 24.991], [1.765, 1.552, 18.373], [1.383, 5.682, 22.379], [4.003, 1.334, 23.438], [10.047, 4.049, 18.913], [9.419, 1.395, 18.101], [7.724, 0.972, 23.872], [3.335, 9.174, 16.459], [9.812, 9.306, 22.004], [7.848, 4.099, 24.087], [9.346, 9.697, 19.931], [0.874, 3.62, 20.414], [4.418, 0.449, 18.411], [2.006, 7.715, 23.17], [1.001, 9.646, 22.918], [7.249, 4.648, 20.235], [1.981, 4.72, 13.446], [4.721, 7.918, 14.136], [5.349, 5.635, 16.265], [0.636, 7.969, 13.26], [7.234, 6.051, 17.001], [9.71, 8.609, 14.011], [6.652, 2.036, 17.206], [6.978, 1.236, 15.712], [5.729, 8.652, 18.286], [8.346, 3.72, 10.516], [6.07, 1.79, 14.322], [8.531, 0.342, 15.712], [2.04, 8.698, 14.118], [2.702, 4.83, 15.284], [3.757, 5.219, 16.668], [0.516, 1.209, 14.277], [3.672, 8.148, 19.721], [8.65, 8.532, 10.734], [8.546, 2.78, 15.231], [1.612, 9.018, 16.704], [0.701, 5.596, 16.224], [6.424, 8.219, 13.749], [9.896, 10.426, 12.199], [4.87, 9.691, 17.171]]}, "run_times": ["melt and quench of 2 cells with the learned potential PET-MAD, 64 runs (167 atoms): 2,322 to 6,673 s each on 4 vCPUs (AMD EPYC, Intel Xeon).", "r²SCAN relaxation, 127 runs (167 atoms): 107 to 737 s each on 16 vCPUs (AMD EPYC, Intel Xeon).", "HSE06 single point, 4 runs (167 atoms): 471 to 529 s each on 16 vCPUs (AMD EPYC)."]}